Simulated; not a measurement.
{"formula": "Ti2SiAsTe2", "space_group": "P-4m2", "property": "relaxed structure and formation energy", "method": {"name": "r²SCAN+rVV10", "program": "dft", "known_error": "On layered crystals in our tests, it missed measured formation enthalpies by 0.08 eV per atom and volumes by 1.9% on average. Its competing phases and elements may have used any of our builds. Put on one zero, their energies agreed within 0.13 meV per atom in nine of ten, but about one magnetic run in fifty ended in another state."}, "notes": ["A learned potential took the relaxation's first steps, and DFT finished it. No distortion of lower symmetry was looked for, except any that an order of spins or orbitals brings, so the crystal may be unstable against one.", "The values with spin–orbit coupling rest on a further run, with no atom moved. All the others leave it out.", "The hull is built from a list of measured and predicted phases of these elements, in the same method. Most of those were relaxed by a learned potential and then loosely by DFT, which in a few left the potential's cell as it was.", "In our tests the cohesive energies of 22 transition metals missed by 0.4 eV per atom on average, and a compound carries its elements' errors in proportion.", "The states at the Fermi level are averaged over about 0.1 eV.", "Our list of phases has no other structure of this formula, so none was compared."], "structure": {"cell": {"a": 3.596, "c": 9.75}, "sites": [["Ti", "2g", 0, 0.5, 0.2002], ["Si", "1a", 0, 0, 0], ["As", "1b", 0.5, 0.5, 0], ["Te", "2g", 0, 0.5, 0.6642]], "relaxed_in": "r²SCAN+rVV10", "before_relaxation": {"source": "a calculated one, made by putting other elements into a structure from the Materials Project or the Crystallography Open Database and relaxing it with the learned potential PET-OMat", "space_group": "P-4m2", "cell": {"a": 3.619, "c": 9.968}, "sites": [["Ti", "2g", 0, 0.5, 0.1981], ["Si", "1a", 0, 0, 0], ["As", "1b", 0.5, 0.5, 0], ["Te", "2g", 0, 0.5, 0.6701]]}}, "values": {"formation_energy_eV_per_atom": -0.725, "energy_above_hull_meV_per_atom": 55, "cohesive_energy_eV_per_atom": 4.51, "band_gap_eV": 0.0, "states_at_fermi_level_per_eV_per_atom": 0.33, "unenhanced_sommerfeld_coefficient_mJ_per_K2_per_mol_of_atoms": 0.78, "density_g_per_cm3": 5.98, "volume_Å3_per_atom": 21.01, "magnetic_order": "none", "formation_energy_with_spin_orbit_eV_per_atom": -0.721, "band_gap_with_spin_orbit_eV": 0.0, "states_at_fermi_level_with_spin_orbit_per_eV_per_atom": 0.33, "dimensions_of_bonding": 2, "is_polar": false, "nearest_neighbours_Å": {"Si–As": 2.54, "Ti–Si": 2.65, "Ti–Te": 2.87}, "neighbours": {"Ti": "2 Si at 2.65 Å, 2 As at 2.65 Å and 4 Te at 2.87 Å [TiAs₂Te₄ trigonal prism]", "Si": "4 As at 2.54 Å and 4 Ti at 2.65 Å", "As": "4 Si at 2.54 Å and 4 Ti at 2.65 Å", "Te": "4 Ti at 2.87 Å"}, "shortest_distances_of_other_pairs_Å": {"Ti–Ti": 3.6, "Si–Si": 3.6}, "lowest_mixture_of_other_formulas": [{"formula": "Ti2AsTe2", "space_group": "R-3m", "share_of_atoms": 0.833, "formation_energy_eV_per_atom": -0.935, "structure_is_by_analogy": true}, {"formula": "Si", "share_of_atoms": 0.167}], "energy_above_that_mixture_meV_per_atom": 55}, "notes_on_the_results": {"notes": ["Through its 2 As and 4 Te, Ti shares faces with 2 Ti, edges with 2 Ti and 2 Si, and corners with 8 Ti (Ti–As/Te–Ti 123 to 125°) and 4 Si. Through its 4 As, Si shares edges with 4 Ti and 4 Si, and corners with 8 Ti and 4 Si (Si–As–Si 180°).", "The strongest bonds, judged by their lengths, form layers, and the shortest contact between those is Te–Te at 4.09 Å.", "The formation energy is relative to ω-Ti (lower in r²SCAN+rVV10 than its usual form), diamond Si, grey As and trigonal Te.", "No lower state came from starting with parallel spins."]}, "run_times": {"relaxation_and_ground_state": ["r²SCAN+rVV10 single point, 4 runs (6 atoms): from 5 s (256 k-points, light settings) to 12 s (100 k-points, spin-polarised) on 4 vCPUs, summing to 35 s.", "r²SCAN+rVV10 relaxation, 2 runs (6 atoms): 19 s (288 k-points, 7 steps) and 27 s (726 k-points, 6 steps) on 4 vCPUs (Intel Xeon 6975P-C).", "r²SCAN+rVV10 single point with band energies (6 atoms, 384 k-points, bands at 178 k-points): 23 s on 4 vCPUs (Intel Xeon 6975P-C).", "r²SCAN+rVV10 single point with density of states (6 atoms, 128 k-points, 1,024-point k-mesh for the density of states): 10 s on 4 vCPUs (Intel Xeon 6975P-C).", "r²SCAN+rVV10+SOC single point with density of states (6 atoms, 128 k-points, 1,024-point k-mesh for the density of states): 70 s on 4 vCPUs (Intel Xeon Platinum 8124M).", "Together these used 12 vCPU-minutes."]}}